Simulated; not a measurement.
{"formula": "CaSiTeO6", "space_group": "P312", "property": "Seebeck coefficient against doping and temperature", "of": {"carriers": "holes"}, "method": {"name": "Boltzmann equation at a constant relaxation time, on r²SCAN's bands with spin–orbit coupling", "program": "The DFT code and BoltzTraP2 26.3.1", "known_error": "In our only tests with gaps over 1 eV in r²SCAN, on three oxides and TiCoSb, whose gaps reach 2.2 eV, it fell short of all 14 measured coefficients, typically by a third."}, "notes": ["BoltzTraP2 interpolated the bands from 71 k-points that symmetry leaves distinct, and misses further points near the edges by about 2 meV.", "Each mass is that of one parabolic band with as many holes and the same conductivity or Seebeck coefficient.", "The values without an axis are for grains of all orientations side by side.", "While one sign of carrier conducts, the coefficient depends on how the relaxation time changes with energy, and not on its length. The second set of values has scattering in proportion to the density of states, which in doped crystals missed measurements by more, nearly always falling short, and sometimes had the wrong sign.", "Doping only moves the Fermi level in the static crystal's bands, which is crude at 10²¹ per cm³. Phonon drag and polarons are left out, and whether the crystal can be so doped or so heated isn't calculated.", "The remaining notes are on the crystal's structure and ground state.", "The gap in r²SCAN is typically 20 to 30% too narrow, by our tests."], "caution": "Some of these results are doubtful; see the notes after them.", "values": {"net_doping_per_cm3": [1e+18, 1e+19, 1e+20, 1e+21], "seebeck_coefficient_microvolt_per_K": {"300 K": [817, 618, 420, 225], "600 K": [882, 684, 486, 288], "900 K": [913, 714, 516, 318]}, "seebeck_coefficient_with_scattering_by_density_of_states_microvolt_per_K": {"300 K": [760, 562, 365, 180], "600 K": [856, 658, 460, 265], "900 K": [907, 709, 510, 314]}, "seebeck_coefficient_by_axis_microvolt_per_K": {"a": {"300 K": [821, 623, 424, 228], "600 K": [889, 691, 492, 295], "900 K": [923, 724, 526, 328]}, "c": {"300 K": [812, 614, 416, 221], "600 K": [875, 677, 478, 280], "900 K": [901, 703, 504, 306]}}, "conductivity_over_relaxation_time_1e18_per_ohm_m_s": {"300 K": [0.0042, 0.042, 0.41, 3.9], "600 K": [0.0029, 0.029, 0.29, 2.8], "900 K": [0.0023, 0.023, 0.23, 2.3]}, "conductivity_over_relaxation_time_by_axis_1e18_per_ohm_m_s": {"a": {"300 K": [0.0031, 0.031, 0.31, 3.0], "600 K": [0.0023, 0.023, 0.22, 2.2], "900 K": [0.0019, 0.019, 0.19, 1.8]}, "c": {"300 K": [0.0063, 0.063, 0.63, 5.9], "600 K": [0.0042, 0.042, 0.42, 4.1], "900 K": [0.0032, 0.032, 0.32, 3.1]}}, "fermi_level_below_the_valence_band_top_eV": {"300 K": [-0.18, -0.12, -0.06, 0.0], "600 K": [-0.43, -0.31, -0.19, -0.07], "900 K": [-0.69, -0.51, -0.33, -0.15]}, "conductivity_mass_in_electron_masses": {"300 K": [6.8, 6.8, 6.8, 7.2], "600 K": [9.7, 9.7, 9.7, 10], "900 K": [12, 12, 12, 12]}, "seebeck_mass_in_electron_masses": {"300 K": [12, 12, 12, 12], "600 K": [10, 10, 10, 10], "900 K": [8.6, 8.6, 8.6, 8.4]}, "highest_power_factor_over_relaxation_time_1e10_W_per_m_K2_s": {"300 K": 20, "600 K": 23, "900 K": 23}, "doping_at_that_power_factor_per_cm3": {"300 K": 1e+21, "600 K": 1e+21, "900 K": 1e+21}, "seebeck_coefficient_at_that_power_factor_microvolt_per_K": {"300 K": 225, "600 K": 288, "900 K": 318}, "gap_of_these_bands_eV": 4.29}, "structure": {"cell": {"a": 4.921, "c": 5.077}, "sites": [["Ca", "1a", 0, 0, 0], ["Si", "1d", "1/3", "2/3", 0.5], ["Te", "1f", "2/3", "1/3", 0.5], ["O", "6l", 0.019, 0.3848, 0.7034]], "relaxed_in": "r²SCAN", "starting_structure": "a calculated one, made by putting other elements into a structure from the Materials Project or the Crystallography Open Database and relaxing it with the learned potential PET-OMat"}, "ground_state": {"method": "r²SCAN", "program": "dft", "energy_above_hull_meV_per_atom": 10, "magnetic_order": "none"}, "notes_on_the_results": {"notes": ["The holes are so heavy that they may hop rather than move in bands, which the calculation assumes.", "The bands have a gap of 4.29 eV, against a gap of 4.29 eV without spin–orbit coupling.", "Within 0.3 eV of their top, the valence bands have maxima at a point near k = (0.67, −0.33, 0.25) (2 valleys), at a point near k = (0.14, 0.14, 0.33) (6 valleys, 0.07 eV lower), at M (3 valleys, 0.11 eV lower), at a point near k = (0.19, 0.19, 0.12) (6 valleys, 0.12 eV lower) and further off at other points. Here k is in the reciprocal axes of the conventional cell. Valleys with a barrier of under 15 meV between them count as one.", "The highest power factor is sought among the dopings of 10¹⁷ to 10²¹ per cm³ that give the coefficient the carriers' own sign, and leave the Fermi level within 0.5 eV of the gap. At 300, 600 and 900 K it is still rising at one of those limits."]}, "run_times": {"this_property": ["r²SCAN+SOC single point with band energies, 2 runs (9 atoms, 96 k-points): 10 s (bands at 46 k-points) and 12 s (bands at 65 k-points) on 16 vCPUs (Intel Xeon).", "BoltzTraP2, band interpolation and Boltzmann transport (9 atoms, 18 bands, 71 irreducible k-points): 12 s on 4 vCPUs (Intel Xeon).", "BoltzTraP2, band interpolation and search for valleys (9 atoms, 18 bands, 71 irreducible k-points): 3 s on 4 vCPUs (Intel Xeon).", "Together these used 6.9 vCPU-minutes."]}}